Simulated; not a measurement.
{"formula": "Cr5Os", "space_group": "P4/mmm", "property": "magnetic ground state among collinear orders", "method": {"name": "r²SCAN", "program": "dft", "known_error": "On metals of V to Ni other than oxides and halides in our tests, it told rightly whether a magnet has a net moment or is an antiferromagnet in 82 of 96, made strong magnets' net moments 14% too large on average, and gave moments to 13 of 22 that have no magnetic order. Its competing phases and elements may have used any of our builds. Put on one zero, their energies agreed within 0.13 meV per atom in nine of ten, but about one magnetic run in fifty ended in another state."}, "notes": ["The moments are spins alone, and a site's is that within a sphere whose radius is about 0.4 of its atom's shortest bond.", "A label such as Cr1 counts that element's sites, in the structure's order.", "The values with spin–orbit coupling rest on a further run, with no atom moved and the spins started along c. All the others leave it out.", "The polarisation is averaged over about 0.1 eV.", "Moments that are too large can reverse the polarisation's sign, as they do in iron.", "r²SCAN puts the magnetic metals Cr, Fe and Co too low in energy beside many of their compounds, so one that has been made can seem unstable, most of all where that element is among its competing phases.", "In our tests r²SCAN made most magnetic metals' net moments too large, a few by over half. A weak moment can be several times too large, and even a large one may not be real."], "caution": "Some of these results are doubtful; see the notes after them.", "structure": {"cell": {"a": 2.924, "c": 9.032}, "sites": [["Cr", "1a", 0, 0, 0], ["Cr", "2g", 0, 0, 0.3226], ["Cr", "2h", 0.5, 0.5, 0.1635], ["Os", "1d", 0.5, 0.5, 0.5]], "relaxed_in": "r²SCAN", "starting_structure": "a calculated one from the Alexandria database"}, "values": {"magnetic_order": "ferrimagnetic", "kind_of_order_is_decided_in_this_method": true, "net_moment_μB_per_formula_unit": 1.72, "magnetisation_T": 0.26, "site_moments_μB": {"Cr1": 2.32, "Cr2": 2.18, "Cr3": -2.3, "Os": -0.38}, "spin_polarisation_at_fermi_level_percent": 67, "with_spin_orbit": {"sizes_of_spin_moments_μB": {"Cr": {"from": 2.18, "to": 2.31}, "Os": 0.37}, "net_spin_moment_μB_per_formula_unit": 1.73}, "without_it_on_the_same_k_points": {"sizes_of_spin_moments_μB": {"Cr": {"from": 2.18, "to": 2.31}, "Os": 0.38}, "net_spin_moment_μB_per_formula_unit": 1.72}, "list_of_orders": [{"order": "the ground state's order (spins opposed in all of the Cr2–Cr3 pairs at 2.52 Å, none of the Cr1–Cr2 pairs at 2.91 Å, none of the Cr1–Cr1 pairs at 2.92 Å and none of the Cr2–Cr2 pairs at 3.20 Å)", "energy_meV_per_magnetic_atom": 0}, {"order": "spins opposed in all of the Cr2–Cr3 pairs at 2.52 Å, none of the Cr1–Cr2 pairs at 2.91 Å, none of the Cr1–Cr1 pairs at 2.92 Å and all of the Cr2–Cr2 pairs at 3.20 Å", "energy_meV_per_magnetic_atom": 67}, {"order": "spins opposed in none of the Cr1–Cr2 pairs at 2.91 Å, all of the Cr1–Cr1 pairs at 2.92 Å and none of the Cr2–Cr2 pairs at 3.20 Å (0.6 μB on only 3/5 of the Cr)", "energy_meV_per_magnetic_atom": 285}]}, "ground_state": {"method": "r²SCAN", "program": "dft", "energy_above_hull_meV_per_atom": 89}, "notes_on_the_results": {"notes": ["By their coarse meshes of k-points, the list's energies can be several meV off.", "Spins are opposed in all of the Cr2–Cr3 pairs at 2.52 Å and in all of the Cr1–Cr3 pairs at 2.54 Å.", "This is the lowest state found from 31 collinear starts. The list's distances and energies, per Cr, are from rougher runs with fewer k-points, on the structure relaxed from parallel spins. Some spins of a parallel start turned over by themselves, so there is no relaxed parallel state to compare with. The list leaves out further states, from +285 up."]}}